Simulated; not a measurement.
{"material": "amorphous Nb₀.₆Sc₀.₄O₂.₁ on GaN", "family": "amorphous insulators on GaN and silicon carbide", "design": {"channel": "GaN", "host": "Nb", "guest": "Sc", "share": 0.4, "nitrogen": 0}, "what": "one periodic stack of amorphous Nb₀.₆Sc₀.₄O₂.₁ and GaN(0001), with two interfaces", "formula": "Ga120Nb20Sc14H18N120O80", "method": "Quenched from the melt with the learned potential PET-MAD, and partly relaxed in r²SCAN with the channel's inner planes held. The barriers use this stack's line-up, HSE06 edges for the channel, and dielectric-dependent PBE0 edges for the vibrating glass. The channel is two mirrored halves, whose backs are capped with hydrogen and face each other across a gap.", "check_against_measurements": {"summary": "Barriers for holes were compared with 18 photoemission values from three groups, mostly of simple oxides on GaN. A change of insulator within one group's values was 0.63 eV off, against 1.03 eV for predicting no change, but among the metal oxides alone it was hardly better than predicting no change. Barriers for electrons failed the same check (1.6 eV off, no better than no change), and oxynitrides, the interface's own dipole and the other properties are unchecked.", "properties": {"barrier for holes": {"bar": "missed, with an error in a change of 0.63 eV, where 0.5 was allowed and predicting no change gives 1.03", "least_change_taken_as_resolved": "0.65 eV"}}, "failed": {"barrier for electrons": "an error in a change of 1.63 eV, against a bar of 0.50 and 1.60 for predicting no change"}}, "known_limit": "Against 12 measured cases on GaN and SiC, ten of this method's conduction edges were within about 0.8 eV, as often high as low. MgO's was about 3 eV too low, and that of an oxide of Al and Ti 1.5 eV too high. So a change in the barrier for electrons between insulators was no better than predicting none.", "caveats": ["By our own rule, a cell is partly crystallised if its cations' strongest Bragg peak is over half a perfect crystal's. Glassy ones have 0.15 to 0.4 of it, and some lie between.", "The hybrid's gaps of these glasses can miss those of real films by about 2 eV either way. Silica's is 9.9 eV against a measured 8.9 (Afanas'ev and Stesmans, 2000), and MgO's barriers on GaN are 2.3 eV for holes and 0.1 for electrons, against a measured 1.2 and 2.8 (Supardan and colleagues, 2019)."], "quench_ps": 13.8, "partly_crystallised": false, "strongest_bragg_peak_of_the_cations": 0.242, "barriers_ev": {"electrons": 0.924, "holes": 1.221}, "r2scan_gap_at_one_k_point_ev": 2.426, "largest_force_left_ev_angstrom": 0.542, "structure_from_learned_potential": {"lattice_angstrom": [[9.567, 5.524, 0.0], [-9.567, 5.524, 0.0], [0.0, 0.0, 52.277]], "sites_fractional": [["Ga", 0.9996, 0.4962, 0.5369], ["Ga", 0.1662, 0.83, 0.5365], ["Ga", 0.0057, 0.0015, 0.5363], ["Ga", 0.1648, 0.3288, 0.5355], ["Ga", 0.3329, 0.6657, 0.5368], ["Ga", 0.3343, 0.1687, 0.5349], ["Ga", 0.5092, 0.5032, 0.5386], ["Ga", 0.6656, 0.8354, 0.5366], ["Ga", 0.4972, 0.9998, 0.5373], ["Ga", 0.6692, 0.3347, 0.5363], ["Ga", 0.8348, 0.6671, 0.5368], ["Ga", 0.832, 0.1647, 0.5376], ["N", 0.1654, 0.6628, 0.5244], ["N", 0.3315, 0.999, 0.5246], ["N", 0.1685, 0.1668, 0.5231], ["N", 0.3371, 0.499, 0.5262], ["N", 0.4966, 0.833, 0.5245], ["N", 0.5028, 0.3358, 0.5244], ["N", 0.6693, 0.671, 0.5246], ["N", 0.8367, 0.0006, 0.5252], ["N", 0.6652, 0.1646, 0.5246], ["N", 0.8357, 0.5007, 0.5244], ["N", 0.0017, 0.8328, 0.5243], ["N", 0.9982, 0.3291, 0.5242], ["Ga", 0.1663, 0.6659, 0.4871], ["Ga", 0.3333, 0.9996, 0.4871], ["Ga", 0.1667, 0.1665, 0.4863], ["Ga", 0.3347, 0.5001, 0.4877], ["Ga", 0.4994, 0.8335, 0.4871], ["Ga", 0.5008, 0.3344, 0.4871], ["Ga", 0.667, 0.6673, 0.4873], ["Ga", 0.834, 0.0004, 0.4874], ["Ga", 0.6664, 0.1662, 0.4873], ["Ga", 0.8339, 0.5003, 0.4871], ["Ga", 0.0002, 0.8331, 0.4871], ["Ga", 0.9992, 0.3325, 0.487], ["N", 0.0, 0.5, 0.4748], ["N", 0.1667, 0.8333, 0.4748], ["N", 0.0, 0.0, 0.4748], ["N", 0.1667, 0.3333, 0.4748], ["N", 0.3333, 0.6667, 0.4748], ["N", 0.3333, 0.1667, 0.4748], ["N", 0.5, 0.5, 0.4748], ["N", 0.6667, 0.8333, 0.4748], ["N", 0.5, 0.0, 0.4748], ["N", 0.6667, 0.3333, 0.4748], ["N", 0.8333, 0.6667, 0.4748], ["N", 0.8333, 0.1667, 0.4748], ["Ga", 0.0, 0.5, 0.4373], ["Ga", 0.1667, 0.8333, 0.4373], ["Ga", 0.0, 0.0, 0.4373], ["Ga", 0.1667, 0.3333, 0.4373], ["Ga", 0.3333, 0.6667, 0.4373], ["Ga", 0.3333, 0.1667, 0.4373], ["Ga", 0.5, 0.5, 0.4373], ["Ga", 0.6667, 0.8333, 0.4373], ["Ga", 0.5, 0.0, 0.4373], ["Ga", 0.6667, 0.3333, 0.4373], ["Ga", 0.8333, 0.6667, 0.4373], ["Ga", 0.8333, 0.1667, 0.4373], ["N", 0.1667, 0.6667, 0.4251], ["N", 0.3333, 1.0, 0.4251], ["N", 0.1667, 0.1667, 0.4251], ["N", 0.3333, 0.5, 0.4251], ["N", 0.5, 0.8333, 0.4251], ["N", 0.5, 0.3333, 0.4251], ["N", 0.6667, 0.6667, 0.4251], ["N", 0.8333, 1.0, 0.4251], ["N", 0.6667, 0.1667, 0.4251], ["N", 0.8333, 0.5, 0.4251], ["N", 0.0, 0.8333, 0.4251], ["N", 1.0, 0.3333, 0.4251], ["Ga", 0.1667, 0.6667, 0.3877], ["Ga", 0.3333, 1.0, 0.3877], ["Ga", 0.1667, 0.1667, 0.3877], ["Ga", 0.3333, 0.5, 0.3877], ["Ga", 0.5, 0.8333, 0.3877], ["Ga", 0.5, 0.3333, 0.3877], ["Ga", 0.6667, 0.6667, 0.3877], ["Ga", 0.8333, 1.0, 0.3877], ["Ga", 0.6667, 0.1667, 0.3877], ["Ga", 0.8333, 0.5, 0.3877], ["Ga", 0.0, 0.8333, 0.3877], ["Ga", 1.0, 0.3333, 0.3877], ["N", 0.0, 0.5, 0.3754], ["N", 0.1667, 0.8333, 0.3754], ["N", 0.0, 0.0, 0.3754], ["N", 0.1667, 0.3333, 0.3754], ["N", 0.3333, 0.6667, 0.3754], ["N", 0.3333, 0.1667, 0.3754], ["N", 0.5, 0.5, 0.3754], ["N", 0.6667, 0.8333, 0.3754], ["N", 0.5, 0.0, 0.3754], ["N", 0.6667, 0.3333, 0.3754], ["N", 0.8333, 0.6667, 0.3754], ["N", 0.8333, 0.1667, 0.3754], ["Ga", 0.0, 0.5, 0.338], ["Ga", 0.1667, 0.8333, 0.338], ["Ga", 0.0, 0.0, 0.338], ["Ga", 0.1667, 0.3333, 0.338], ["Ga", 0.3333, 0.6667, 0.338], ["Ga", 0.3333, 0.1667, 0.338], ["Ga", 0.5, 0.5, 0.338], ["Ga", 0.6667, 0.8333, 0.338], ["Ga", 0.5, 0.0, 0.338], ["Ga", 0.6667, 0.3333, 0.338], ["Ga", 0.8333, 0.6667, 0.338], ["Ga", 0.8333, 0.1667, 0.338], ["N", 0.1667, 0.6667, 0.3257], ["N", 0.3333, 1.0, 0.3257], ["N", 0.1667, 0.1667, 0.3257], ["N", 0.3333, 0.5, 0.3257], ["N", 0.5, 0.8333, 0.3257], ["N", 0.5, 0.3333, 0.3257], ["N", 0.6667, 0.6667, 0.3257], ["N", 0.8333, 1.0, 0.3257], ["N", 0.6667, 0.1667, 0.3257], ["N", 0.8333, 0.5, 0.3257], ["N", 0.0, 0.8333, 0.3257], ["N", 1.0, 0.3333, 0.3257], ["H", 0.3333, 1.0, 0.3062], ["H", 0.1667, 0.1667, 0.3062], ["H", 0.3333, 0.5, 0.3062], ["H", 0.5, 0.8333, 0.3062], ["H", 0.6667, 0.6667, 0.3062], ["H", 0.6667, 0.1667, 0.3062], ["H", 0.8333, 0.5, 0.3062], ["H", 0.0, 0.8333, 0.3062], ["H", 1.0, 0.3333, 0.3062], ["Ga", 0.998, 0.5015, 0.9991], ["Ga", 0.1635, 0.8334, 0.0012], ["Ga", 0.9955, 0.9999, 0.9993], ["Ga", 0.1614, 0.3317, 0.0004], ["Ga", 0.3305, 0.6625, 0.9991], ["Ga", 0.3298, 0.1681, 0.0006], ["Ga", 0.5002, 0.4991, 0.9982], ["Ga", 0.6643, 0.8288, 0.9991], ["Ga", 0.4954, 0.9981, 0.0021], ["Ga", 0.6647, 0.331, 0.001], ["Ga", 0.8274, 0.6631, 0.0017], ["Ga", 0.8292, 0.1659, 0.0003], ["N", 0.168, 0.6681, 0.0122], ["N", 0.3289, 0.0009, 0.013], ["N", 0.1622, 0.1652, 0.0124], ["N", 0.3327, 0.4973, 0.0116], ["N", 0.4977, 0.83, 0.0115], ["N", 0.4978, 0.3333, 0.012], ["N", 0.6614, 0.664, 0.0126], ["N", 0.8282, 0.9976, 0.012], ["N", 0.6629, 0.1635, 0.0132], ["N", 0.8307, 0.498, 0.0128], ["N", 0.9959, 0.8332, 0.0122], ["N", 0.9952, 0.3335, 0.0121], ["Ga", 0.1672, 0.6667, 0.0495], ["Ga", 0.3327, 0.0004, 0.0501], ["Ga", 0.166, 0.1664, 0.0496], ["Ga", 0.334, 0.4998, 0.0491], ["Ga", 0.4999, 0.8322, 0.0493], ["Ga", 0.4999, 0.3339, 0.0495], ["Ga", 0.6654, 0.6662, 0.0497], ["Ga", 0.8325, 0.9994, 0.0493], ["Ga", 0.6667, 0.1665, 0.0501], ["Ga", 0.8335, 0.4996, 0.0498], ["Ga", 0.9996, 0.8338, 0.0497], ["Ga", 0.9993, 0.3336, 0.0495], ["N", 0.0, 0.5, 0.0619], ["N", 0.1667, 0.8333, 0.0619], ["N", 0.0, 0.0, 0.0619], ["N", 0.1667, 0.3333, 0.0619], ["N", 0.3333, 0.6667, 0.0619], ["N", 0.3333, 0.1667, 0.0619], ["N", 0.5, 0.5, 0.0619], ["N", 0.6667, 0.8333, 0.0619], ["N", 0.5, 0.0, 0.0619], ["N", 0.6667, 0.3333, 0.0619], ["N", 0.8333, 0.6667, 0.0619], ["N", 0.8333, 0.1667, 0.0619], ["Ga", 0.0, 0.5, 0.0994], ["Ga", 0.1667, 0.8333, 0.0994], ["Ga", 0.0, 0.0, 0.0994], ["Ga", 0.1667, 0.3333, 0.0994], ["Ga", 0.3333, 0.6667, 0.0994], ["Ga", 0.3333, 0.1667, 0.0994], ["Ga", 0.5, 0.5, 0.0994], ["Ga", 0.6667, 0.8333, 0.0994], ["Ga", 0.5, 0.0, 0.0994], ["Ga", 0.6667, 0.3333, 0.0994], ["Ga", 0.8333, 0.6667, 0.0994], ["Ga", 0.8333, 0.1667, 0.0994], ["N", 0.1667, 0.6667, 0.1116], ["N", 0.3333, 1.0, 0.1116], ["N", 0.1667, 0.1667, 0.1116], ["N", 0.3333, 0.5, 0.1116], ["N", 0.5, 0.8333, 0.1116], ["N", 0.5, 0.3333, 0.1116], ["N", 0.6667, 0.6667, 0.1116], ["N", 0.8333, 1.0, 0.1116], ["N", 0.6667, 0.1667, 0.1116], ["N", 0.8333, 0.5, 0.1116], ["N", 0.0, 0.8333, 0.1116], ["N", 1.0, 0.3333, 0.1116], ["Ga", 0.1667, 0.6667, 0.149], ["Ga", 0.3333, 1.0, 0.149], ["Ga", 0.1667, 0.1667, 0.149], ["Ga", 0.3333, 0.5, 0.149], ["Ga", 0.5, 0.8333, 0.149], ["Ga", 0.5, 0.3333, 0.149], ["Ga", 0.6667, 0.6667, 0.149], ["Ga", 0.8333, 1.0, 0.149], ["Ga", 0.6667, 0.1667, 0.149], ["Ga", 0.8333, 0.5, 0.149], ["Ga", 0.0, 0.8333, 0.149], ["Ga", 1.0, 0.3333, 0.149], ["N", 0.0, 0.5, 0.1613], ["N", 0.1667, 0.8333, 0.1613], ["N", 0.0, 0.0, 0.1613], ["N", 0.1667, 0.3333, 0.1613], ["N", 0.3333, 0.6667, 0.1613], ["N", 0.3333, 0.1667, 0.1613], ["N", 0.5, 0.5, 0.1613], ["N", 0.6667, 0.8333, 0.1613], ["N", 0.5, 0.0, 0.1613], ["N", 0.6667, 0.3333, 0.1613], ["N", 0.8333, 0.6667, 0.1613], ["N", 0.8333, 0.1667, 0.1613], ["Ga", 0.0, 0.5, 0.1987], ["Ga", 0.1667, 0.8333, 0.1987], ["Ga", 0.0, 0.0, 0.1987], ["Ga", 0.1667, 0.3333, 0.1987], ["Ga", 0.3333, 0.6667, 0.1987], ["Ga", 0.3333, 0.1667, 0.1987], ["Ga", 0.5, 0.5, 0.1987], ["Ga", 0.6667, 0.8333, 0.1987], ["Ga", 0.5, 0.0, 0.1987], ["Ga", 0.6667, 0.3333, 0.1987], ["Ga", 0.8333, 0.6667, 0.1987], ["Ga", 0.8333, 0.1667, 0.1987], ["N", 0.1667, 0.6667, 0.211], ["N", 0.3333, 1.0, 0.211], ["N", 0.1667, 0.1667, 0.211], ["N", 0.3333, 0.5, 0.211], ["N", 0.5, 0.8333, 0.211], ["N", 0.5, 0.3333, 0.211], ["N", 0.6667, 0.6667, 0.211], ["N", 0.8333, 1.0, 0.211], ["N", 0.6667, 0.1667, 0.211], ["N", 0.8333, 0.5, 0.211], ["N", 0.0, 0.8333, 0.211], ["N", 1.0, 0.3333, 0.211], ["H", 0.3333, 1.0, 0.2305], ["H", 0.1667, 0.1667, 0.2305], ["H", 0.3333, 0.5, 0.2305], ["H", 0.5, 0.8333, 0.2305], ["H", 0.6667, 0.6667, 0.2305], ["H", 0.6667, 0.1667, 0.2305], ["H", 0.8333, 0.5, 0.2305], ["H", 0.0, 0.8333, 0.2305], ["H", 1.0, 0.3333, 0.2305], ["O", 0.163, 0.8129, 0.5721], ["O", 0.9574, 0.094, 0.9164], ["Nb", 0.6195, 0.8625, 0.7473], ["O", 0.6874, 0.8804, 0.7829], ["Sc", 0.1222, 0.1588, 0.9395], ["O", 0.8015, 0.1564, 0.5731], ["O", 0.4145, 0.2645, 0.8916], ["Nb", 0.2285, 0.0084, 0.641], ["O", 0.3097, 0.6601, 0.5726], ["O", 0.7582, 0.0108, 0.7268], ["Sc", 0.4522, 0.3232, 0.9367], ["O", 0.6703, 0.1793, 0.6102], ["O", 0.2207, 0.0556, 0.9211], ["O", 0.4499, 0.4969, 0.6742], ["Sc", 0.4538, 0.878, 0.6588], ["O", 0.351, 0.9869, 0.6606], ["O", 0.6765, 0.3406, 0.5715], ["O", 0.5644, 0.7098, 0.7233], ["O", 0.1531, 0.3351, 0.9654], ["Nb", 0.7849, 0.0044, 0.6905], ["Nb", 0.6949, 0.9292, 0.8189], ["O", 0.0697, 0.4006, 0.9197], ["O", 0.3743, 0.0516, 0.8591], ["O", 0.6258, 0.4741, 0.9202], ["Sc", 0.6232, 0.3967, 0.8838], ["O", 0.4143, 0.8445, 0.8759], ["Nb", 0.3256, 0.9966, 0.9455], ["O", 0.6647, 0.8114, 0.9631], ["O", 0.9844, 0.3418, 0.6153], ["Sc", 0.4264, 0.3969, 0.6378], ["O", 0.0132, 0.5391, 0.9655], ["O", 0.157, 0.8578, 0.8841], ["O", 0.9015, 0.1065, 0.6607], ["O", 0.5851, 0.5964, 0.6243], ["Nb", 0.6924, 0.5548, 0.5992], ["O", 0.6626, 0.3069, 0.9664], ["Nb", 0.6885, 0.646, 0.9389], ["O", 0.9369, 0.7348, 0.8455], ["O", 0.5359, 0.7547, 0.6528], ["Sc", 0.9198, 0.0815, 0.8746], ["O", 0.8497, 0.6769, 0.5718], ["O", 0.064, 0.9441, 0.664], ["O", 0.1278, 0.5704, 0.8726], ["Nb", 0.9647, 0.4325, 0.892], ["O", 0.465, 0.9863, 0.9668], ["Nb", 0.5032, 0.6716, 0.6866], ["O", 0.2664, 0.3565, 0.6133], ["Sc", 0.5128, 0.2017, 0.5932], ["O", 0.8372, 0.8666, 0.8794], ["Sc", 0.6307, 0.7826, 0.8774], ["O", 0.0807, 0.0481, 0.6177], ["Nb", 0.0704, 0.1125, 0.6702], ["O", 0.8444, 0.5084, 0.882], ["O", 0.8004, 0.3194, 0.9186], ["O", 0.3298, 0.6402, 0.9147], ["Sc", 0.4801, 0.802, 0.9376], ["O", 0.2967, 0.3623, 0.9265], ["O", 0.526, 0.4999, 0.9625], ["Nb", 0.6813, 0.1926, 0.9413], ["O", 0.8191, 0.6604, 0.9665], ["O", 0.0496, 0.0123, 0.5709], ["Sc", 0.996, 0.6775, 0.946], ["O", 0.6393, 0.0051, 0.929], ["O", 0.341, 0.1873, 0.5707], ["O", 0.9367, 0.2792, 0.8749], ["O", 0.482, 0.8904, 0.7493], ["O", 0.6474, 0.8696, 0.5706], ["Nb", 0.2291, 0.7399, 0.891], ["Nb", 0.6507, 0.9994, 0.5937], ["O", 0.4539, 0.8911, 0.6168], ["O", 0.3409, 0.1538, 0.6172], ["O", 0.8625, 0.0331, 0.8334], ["O", 0.6064, 0.7735, 0.8385], ["O", 0.3205, 0.1657, 0.9646], ["O", 0.8035, 0.1524, 0.9648], ["O", 0.6288, 0.0048, 0.6796], ["Nb", 0.2312, 0.4825, 0.9378], ["O", 0.5929, 0.0254, 0.8269], ["Nb", 0.5503, 0.0411, 0.8616], ["O", 0.2045, 0.6333, 0.6168], ["Nb", 0.1959, 0.1815, 0.5931], ["O", 0.4971, 0.1596, 0.9291], ["O", 0.4812, 0.0017, 0.5733], ["Nb", 0.2622, 0.0824, 0.8825], ["O", 0.3697, 0.7212, 0.6871], ["O", 0.8387, 0.7419, 0.6165], ["O", 0.2588, 0.2148, 0.6599], ["O", 0.7398, 0.8244, 0.6809], ["Nb", 0.8457, 0.3453, 0.5969], ["Nb", 0.2878, 0.784, 0.5964], ["O", 0.0693, 0.6339, 0.9151], ["O", 0.6354, 0.2246, 0.8711], ["Sc", 0.0042, 0.8385, 0.593], ["Sc", 0.8106, 0.9977, 0.9431], ["O", 0.6111, 0.7372, 0.9178], ["O", 0.6874, 0.994, 0.875], ["O", 0.1714, 0.8581, 0.6183], ["O", 0.5659, 0.3727, 0.6159], ["O", 0.1618, 0.8558, 0.9649], ["O", 0.9993, 0.4576, 0.5716], ["O", 0.9837, 0.0217, 0.9645], ["O", 0.6669, 0.5965, 0.8722], ["O", 0.5643, 0.5278, 0.5726], ["Sc", 0.1616, 0.4572, 0.5955], ["Sc", 0.7205, 0.7926, 0.6379], ["O", 0.3394, 0.6467, 0.9635], ["O", 0.8319, 0.4923, 0.6102], ["O", 0.1237, 0.108, 0.8704], ["O", 0.3301, 0.8673, 0.9236], ["O", 0.1487, 0.2987, 0.5709], ["Nb", 0.8675, 0.7064, 0.8755], ["O", 0.0087, 0.0935, 0.7028], ["O", 0.7299, 0.9541, 0.6197], ["O", 0.8582, 0.7179, 0.9206]]}, "structure_after_r2scan": {"lattice_angstrom": [[9.567, 5.524, 0.0], [-9.567, 5.524, 0.0], [0.0, 0.0, 52.277]], "sites_fractional": [["Ga", 0.0003, 0.4988, 0.5369], ["Ga", 0.1674, 0.8327, 0.5369], ["Ga", 0.0072, 0.0037, 0.5372], ["Ga", 0.1652, 0.331, 0.5356], ["Ga", 0.3331, 0.6683, 0.5373], ["Ga", 0.3355, 0.1728, 0.5347], ["Ga", 0.5097, 0.505, 0.5385], ["Ga", 0.6658, 0.8378, 0.5362], ["Ga", 0.4982, 0.0032, 0.5368], ["Ga", 0.6706, 0.337, 0.5357], ["Ga", 0.8352, 0.6694, 0.537], ["Ga", 0.833, 0.1679, 0.5373], ["N", 0.1663, 0.6657, 0.5246], ["N", 0.3316, 0.002, 0.5246], ["N", 0.1678, 0.1682, 0.5232], ["N", 0.3376, 0.5014, 0.5264], ["N", 0.4964, 0.835, 0.5243], ["N", 0.5047, 0.339, 0.524], ["N", 0.6701, 0.6732, 0.5246], ["N", 0.8386, 0.0032, 0.5255], ["N", 0.6667, 0.1671, 0.5241], ["N", 0.8373, 0.5041, 0.5243], ["N", 0.0029, 0.8358, 0.5247], ["N", 0.9993, 0.3322, 0.5241], ["Ga", 0.1665, 0.6664, 0.4873], ["Ga", 0.3331, 0.9999, 0.4871], ["Ga", 0.1663, 0.1664, 0.4865], ["Ga", 0.3347, 0.5006, 0.4879], ["Ga", 0.4991, 0.8335, 0.4871], ["Ga", 0.5011, 0.3349, 0.4869], ["Ga", 0.6672, 0.6674, 0.4873], ["Ga", 0.8346, 0.0008, 0.4876], ["Ga", 0.6666, 0.1665, 0.4871], ["Ga", 0.8342, 0.5009, 0.4871], ["Ga", 0.0004, 0.8337, 0.4874], ["Ga", 0.9994, 0.3329, 0.487], ["N", 0.0, 0.5, 0.4748], ["N", 0.1667, 0.8333, 0.4748], ["N", 0.0, 0.0, 0.4748], ["N", 0.1667, 0.3333, 0.4748], ["N", 0.3333, 0.6667, 0.4748], ["N", 0.3333, 0.1667, 0.4748], ["N", 0.5, 0.5, 0.4748], ["N", 0.6667, 0.8333, 0.4748], ["N", 0.5, 0.0, 0.4748], ["N", 0.6667, 0.3333, 0.4748], ["N", 0.8333, 0.6667, 0.4748], ["N", 0.8333, 0.1667, 0.4748], ["Ga", 0.0, 0.5, 0.4373], ["Ga", 0.1667, 0.8333, 0.4373], ["Ga", 0.0, 0.0, 0.4373], ["Ga", 0.1667, 0.3333, 0.4373], ["Ga", 0.3333, 0.6667, 0.4373], ["Ga", 0.3333, 0.1667, 0.4373], ["Ga", 0.5, 0.5, 0.4373], ["Ga", 0.6667, 0.8333, 0.4373], ["Ga", 0.5, 0.0, 0.4373], ["Ga", 0.6667, 0.3333, 0.4373], ["Ga", 0.8333, 0.6667, 0.4373], ["Ga", 0.8333, 0.1667, 0.4373], ["N", 0.1667, 0.6667, 0.4251], ["N", 0.3333, 1.0, 0.4251], ["N", 0.1667, 0.1667, 0.4251], ["N", 0.3333, 0.5, 0.4251], ["N", 0.5, 0.8333, 0.4251], ["N", 0.5, 0.3333, 0.4251], ["N", 0.6667, 0.6667, 0.4251], ["N", 0.8333, 1.0, 0.4251], ["N", 0.6667, 0.1667, 0.4251], ["N", 0.8333, 0.5, 0.4251], ["N", 0.0, 0.8333, 0.4251], ["N", 1.0, 0.3333, 0.4251], ["Ga", 0.1667, 0.6667, 0.3877], ["Ga", 0.3333, 1.0, 0.3877], ["Ga", 0.1667, 0.1667, 0.3877], ["Ga", 0.3333, 0.5, 0.3877], ["Ga", 0.5, 0.8333, 0.3877], ["Ga", 0.5, 0.3333, 0.3877], ["Ga", 0.6667, 0.6667, 0.3877], ["Ga", 0.8333, 1.0, 0.3877], ["Ga", 0.6667, 0.1667, 0.3877], ["Ga", 0.8333, 0.5, 0.3877], ["Ga", 0.0, 0.8333, 0.3877], ["Ga", 1.0, 0.3333, 0.3877], ["N", 0.0, 0.5, 0.3754], ["N", 0.1667, 0.8333, 0.3754], ["N", 0.0, 0.0, 0.3754], ["N", 0.1667, 0.3333, 0.3754], ["N", 0.3333, 0.6667, 0.3754], ["N", 0.3333, 0.1667, 0.3754], ["N", 0.5, 0.5, 0.3754], ["N", 0.6667, 0.8333, 0.3754], ["N", 0.5, 0.0, 0.3754], ["N", 0.6667, 0.3333, 0.3754], ["N", 0.8333, 0.6667, 0.3754], ["N", 0.8333, 0.1667, 0.3754], ["Ga", 0.0, 0.5, 0.338], ["Ga", 0.1667, 0.8333, 0.338], ["Ga", 0.0, 0.0, 0.338], ["Ga", 0.1667, 0.3333, 0.338], ["Ga", 0.3333, 0.6667, 0.338], ["Ga", 0.3333, 0.1667, 0.338], ["Ga", 0.5, 0.5, 0.338], ["Ga", 0.6667, 0.8333, 0.338], ["Ga", 0.5, 0.0, 0.338], ["Ga", 0.6667, 0.3333, 0.338], ["Ga", 0.8333, 0.6667, 0.338], ["Ga", 0.8333, 0.1667, 0.338], ["N", 0.1667, 0.6667, 0.3257], ["N", 0.3333, 1.0, 0.3257], ["N", 0.1667, 0.1667, 0.3257], ["N", 0.3333, 0.5, 0.3257], ["N", 0.5, 0.8333, 0.3257], ["N", 0.5, 0.3333, 0.3257], ["N", 0.6667, 0.6667, 0.3257], ["N", 0.8333, 1.0, 0.3257], ["N", 0.6667, 0.1667, 0.3257], ["N", 0.8333, 0.5, 0.3257], ["N", 0.0, 0.8333, 0.3257], ["N", 1.0, 0.3333, 0.3257], ["H", 0.3333, 1.0, 0.3062], ["H", 0.1667, 0.1667, 0.3062], ["H", 0.3333, 0.5, 0.3062], ["H", 0.5, 0.8333, 0.3062], ["H", 0.6667, 0.6667, 0.3062], ["H", 0.6667, 0.1667, 0.3062], ["H", 0.8333, 0.5, 0.3062], ["H", 0.0, 0.8333, 0.3062], ["H", 1.0, 0.3333, 0.3062], ["Ga", 0.9983, 0.5005, 0.9991], ["Ga", 0.1666, 0.8338, 0.0002], ["Ga", 0.9966, 0.0003, 0.9991], ["Ga", 0.166, 0.3325, 0.9998], ["Ga", 0.3313, 0.6619, 0.9988], ["Ga", 0.3293, 0.1642, 0.0009], ["Ga", 0.5051, 0.5042, 0.999], ["Ga", 0.6646, 0.834, 1.0], ["Ga", 0.4976, 0.997, 0.0016], ["Ga", 0.6665, 0.3309, 0.0006], ["Ga", 0.8318, 0.6659, 0.0009], ["Ga", 0.8323, 0.1666, 0.9998], ["N", 0.168, 0.6675, 0.0118], ["N", 0.3317, 0.9994, 0.0128], ["N", 0.1637, 0.1647, 0.0123], ["N", 0.3355, 0.4986, 0.0118], ["N", 0.496, 0.8295, 0.0123], ["N", 0.4986, 0.333, 0.0116], ["N", 0.6672, 0.6691, 0.0125], ["N", 0.8315, 0.0004, 0.0122], ["N", 0.6651, 0.1638, 0.0127], ["N", 0.8307, 0.4987, 0.0125], ["N", 0.0001, 0.8347, 0.0117], ["N", 0.999, 0.3337, 0.0117], ["Ga", 0.1673, 0.6668, 0.0492], ["Ga", 0.3329, 0.9998, 0.05], ["Ga", 0.1659, 0.1664, 0.0495], ["Ga", 0.334, 0.5, 0.0492], ["Ga", 0.4992, 0.8322, 0.0495], ["Ga", 0.4999, 0.3338, 0.0493], ["Ga", 0.6665, 0.6669, 0.0496], ["Ga", 0.8332, 0.0001, 0.0494], ["Ga", 0.6669, 0.1664, 0.0498], ["Ga", 0.8333, 0.4999, 0.0496], ["Ga", 0.0002, 0.8341, 0.0494], ["Ga", 0.9999, 0.3335, 0.0492], ["N", 0.0, 0.5, 0.0619], ["N", 0.1667, 0.8333, 0.0619], ["N", 0.0, 0.0, 0.0619], ["N", 0.1667, 0.3333, 0.0619], ["N", 0.3333, 0.6667, 0.0619], ["N", 0.3333, 0.1667, 0.0619], ["N", 0.5, 0.5, 0.0619], ["N", 0.6667, 0.8333, 0.0619], ["N", 0.5, 0.0, 0.0619], ["N", 0.6667, 0.3333, 0.0619], ["N", 0.8333, 0.6667, 0.0619], ["N", 0.8333, 0.1667, 0.0619], ["Ga", 0.0, 0.5, 0.0994], ["Ga", 0.1667, 0.8333, 0.0994], ["Ga", 0.0, 0.0, 0.0994], ["Ga", 0.1667, 0.3333, 0.0994], ["Ga", 0.3333, 0.6667, 0.0994], ["Ga", 0.3333, 0.1667, 0.0994], ["Ga", 0.5, 0.5, 0.0994], ["Ga", 0.6667, 0.8333, 0.0994], ["Ga", 0.5, 0.0, 0.0994], ["Ga", 0.6667, 0.3333, 0.0994], ["Ga", 0.8333, 0.6667, 0.0994], ["Ga", 0.8333, 0.1667, 0.0994], ["N", 0.1667, 0.6667, 0.1116], ["N", 0.3333, 1.0, 0.1116], ["N", 0.1667, 0.1667, 0.1116], ["N", 0.3333, 0.5, 0.1116], ["N", 0.5, 0.8333, 0.1116], ["N", 0.5, 0.3333, 0.1116], ["N", 0.6667, 0.6667, 0.1116], ["N", 0.8333, 1.0, 0.1116], ["N", 0.6667, 0.1667, 0.1116], ["N", 0.8333, 0.5, 0.1116], ["N", 0.0, 0.8333, 0.1116], ["N", 1.0, 0.3333, 0.1116], ["Ga", 0.1667, 0.6667, 0.149], ["Ga", 0.3333, 1.0, 0.149], ["Ga", 0.1667, 0.1667, 0.149], ["Ga", 0.3333, 0.5, 0.149], ["Ga", 0.5, 0.8333, 0.149], ["Ga", 0.5, 0.3333, 0.149], ["Ga", 0.6667, 0.6667, 0.149], ["Ga", 0.8333, 1.0, 0.149], ["Ga", 0.6667, 0.1667, 0.149], ["Ga", 0.8333, 0.5, 0.149], ["Ga", 0.0, 0.8333, 0.149], ["Ga", 1.0, 0.3333, 0.149], ["N", 0.0, 0.5, 0.1613], ["N", 0.1667, 0.8333, 0.1613], ["N", 0.0, 0.0, 0.1613], ["N", 0.1667, 0.3333, 0.1613], ["N", 0.3333, 0.6667, 0.1613], ["N", 0.3333, 0.1667, 0.1613], ["N", 0.5, 0.5, 0.1613], ["N", 0.6667, 0.8333, 0.1613], ["N", 0.5, 0.0, 0.1613], ["N", 0.6667, 0.3333, 0.1613], ["N", 0.8333, 0.6667, 0.1613], ["N", 0.8333, 0.1667, 0.1613], ["Ga", 0.0, 0.5, 0.1987], ["Ga", 0.1667, 0.8333, 0.1987], ["Ga", 0.0, 0.0, 0.1987], ["Ga", 0.1667, 0.3333, 0.1987], ["Ga", 0.3333, 0.6667, 0.1987], ["Ga", 0.3333, 0.1667, 0.1987], ["Ga", 0.5, 0.5, 0.1987], ["Ga", 0.6667, 0.8333, 0.1987], ["Ga", 0.5, 0.0, 0.1987], ["Ga", 0.6667, 0.3333, 0.1987], ["Ga", 0.8333, 0.6667, 0.1987], ["Ga", 0.8333, 0.1667, 0.1987], ["N", 0.1667, 0.6667, 0.211], ["N", 0.3333, 1.0, 0.211], ["N", 0.1667, 0.1667, 0.211], ["N", 0.3333, 0.5, 0.211], ["N", 0.5, 0.8333, 0.211], ["N", 0.5, 0.3333, 0.211], ["N", 0.6667, 0.6667, 0.211], ["N", 0.8333, 1.0, 0.211], ["N", 0.6667, 0.1667, 0.211], ["N", 0.8333, 0.5, 0.211], ["N", 0.0, 0.8333, 0.211], ["N", 1.0, 0.3333, 0.211], ["H", 0.3333, 1.0, 0.2305], ["H", 0.1667, 0.1667, 0.2305], ["H", 0.3333, 0.5, 0.2305], ["H", 0.5, 0.8333, 0.2305], ["H", 0.6667, 0.6667, 0.2305], ["H", 0.6667, 0.1667, 0.2305], ["H", 0.8333, 0.5, 0.2305], ["H", 0.0, 0.8333, 0.2305], ["H", 1.0, 0.3333, 0.2305], ["O", 0.1648, 0.8179, 0.5726], ["O", 0.974, 0.0885, 0.9156], ["Nb", 0.6117, 0.8587, 0.7496], ["O", 0.676, 0.8711, 0.7849], ["Sc", 0.1367, 0.1528, 0.9397], ["O", 0.8038, 0.1654, 0.5726], ["O", 0.4351, 0.2779, 0.8808], ["Nb", 0.252, 0.0217, 0.6421], ["O", 0.3083, 0.6648, 0.573], ["O", 0.7638, 0.991, 0.7287], ["Sc", 0.4859, 0.3265, 0.946], ["O", 0.6691, 0.1876, 0.6097], ["O", 0.2308, 0.0477, 0.9188], ["O", 0.4376, 0.512, 0.6741], ["Sc", 0.4961, 0.9121, 0.6588], ["O", 0.3937, 0.024, 0.6585], ["O", 0.6801, 0.3463, 0.5707], ["O", 0.5354, 0.7018, 0.7264], ["O", 0.176, 0.331, 0.965], ["Nb", 0.8011, 0.003, 0.6929], ["Nb", 0.6984, 0.9185, 0.8208], ["O", 0.1207, 0.4163, 0.9178], ["O", 0.3585, 0.9875, 0.8716], ["O", 0.6316, 0.459, 0.9211], ["Sc", 0.6498, 0.3918, 0.8852], ["O", 0.4361, 0.8146, 0.8785], ["Nb", 0.3392, 0.9924, 0.9438], ["O", 0.6572, 0.8376, 0.965], ["O", 0.983, 0.3452, 0.6151], ["Sc", 0.4305, 0.4211, 0.6385], ["O", 0.9972, 0.5227, 0.9653], ["O", 0.102, 0.8, 0.8762], ["O", 0.8803, 0.9995, 0.6561], ["O", 0.588, 0.6099, 0.624], ["Nb", 0.6905, 0.5632, 0.5997], ["O", 0.6527, 0.3054, 0.9656], ["Nb", 0.7209, 0.6424, 0.9362], ["O", 0.9002, 0.6896, 0.8356], ["O", 0.5532, 0.7723, 0.6538], ["Sc", 0.9397, 0.0705, 0.8739], ["O", 0.8513, 0.6833, 0.5719], ["O", 0.1031, 0.9644, 0.6684], ["O", 0.1578, 0.5783, 0.8711], ["Nb", 0.9993, 0.4365, 0.8911], ["O", 0.472, 0.9793, 0.966], ["Nb", 0.5053, 0.686, 0.6887], ["O", 0.2705, 0.3665, 0.6125], ["Sc", 0.5138, 0.2123, 0.5923], ["O", 0.8632, 0.8538, 0.875], ["Sc", 0.6537, 0.7584, 0.8782], ["O", 0.0849, 0.0728, 0.6214], ["Nb", 0.0738, 0.1123, 0.6632], ["O", 0.8712, 0.4988, 0.8784], ["O", 0.8259, 0.3303, 0.9185], ["O", 0.4143, 0.6298, 0.9184], ["Sc", 0.4961, 0.8048, 0.9401], ["O", 0.3239, 0.3389, 0.9277], ["O", 0.5408, 0.512, 0.9636], ["Nb", 0.6994, 0.1987, 0.9401], ["O", 0.8397, 0.6752, 0.9655], ["O", 0.0532, 0.0159, 0.5725], ["Sc", 0.018, 0.6712, 0.9445], ["O", 0.6517, 0.0172, 0.9271], ["O", 0.3448, 0.2079, 0.5695], ["O", 0.9631, 0.2785, 0.8753], ["O", 0.4945, 0.9153, 0.7504], ["O", 0.6465, 0.8759, 0.5697], ["Nb", 0.2381, 0.7567, 0.8865], ["Nb", 0.6479, 0.0071, 0.5922], ["O", 0.4552, 0.8962, 0.6157], ["O", 0.3333, 0.1414, 0.6132], ["O", 0.8709, 0.03, 0.833], ["O", 0.623, 0.7608, 0.8398], ["O", 0.3216, 0.1496, 0.9649], ["O", 0.8119, 0.1597, 0.9642], ["O", 0.6749, 0.0417, 0.6789], ["Nb", 0.278, 0.4787, 0.9371], ["O", 0.5898, 0.0043, 0.832], ["Nb", 0.5682, 0.0134, 0.8676], ["O", 0.2006, 0.6333, 0.6174], ["Nb", 0.1977, 0.1894, 0.5934], ["O", 0.5069, 0.1612, 0.9285], ["O", 0.4843, 0.0152, 0.5724], ["Nb", 0.2874, 0.103, 0.8829], ["O", 0.3974, 0.7696, 0.6871], ["O", 0.842, 0.7495, 0.6167], ["O", 0.2715, 0.2213, 0.656], ["O", 0.7218, 0.8083, 0.6882], ["Nb", 0.844, 0.3508, 0.5968], ["Nb", 0.2846, 0.7859, 0.5978], ["O", 0.1125, 0.6441, 0.9139], ["O", 0.6328, 0.1959, 0.8759], ["Sc", 0.0058, 0.8369, 0.5935], ["Sc", 0.8177, 0.9912, 0.941], ["O", 0.6926, 0.7817, 0.9202], ["O", 0.7134, 0.9803, 0.8775], ["O", 0.172, 0.8619, 0.6204], ["O", 0.5577, 0.3794, 0.6156], ["O", 0.1744, 0.8504, 0.9637], ["O", 0.999, 0.4639, 0.5716], ["O", 0.9857, 0.0178, 0.9641], ["O", 0.6848, 0.5867, 0.8751], ["O", 0.5662, 0.5344, 0.5724], ["Sc", 0.1604, 0.462, 0.5954], ["Sc", 0.7345, 0.8146, 0.6383], ["O", 0.3396, 0.6448, 0.9634], ["O", 0.8274, 0.4966, 0.61], ["O", 0.1391, 0.1026, 0.868], ["O", 0.3439, 0.8644, 0.9214], ["O", 0.1457, 0.3017, 0.5708], ["Nb", 0.8948, 0.6973, 0.8681], ["O", 0.0065, 0.146, 0.6939], ["O", 0.723, 0.9622, 0.6184], ["O", 0.8799, 0.6866, 0.9184]]}, "definitions": "The barrier for holes is the channel's valence edge less the insulator's, and that for electrons is the insulator's conduction edge less the channel's. By our own rule, the glass's valence edge passes over one filled level for every 20 anions, which in oxides usually puts it 0.2 to 0.7 eV under the highest, and with nitrogen can put it further. Its conduction edge passes over up to as many empty levels that are spread over fewer than ten atoms.", "run_times": ["r²SCAN and HSE06 on the channel's crystal (4 atoms): 11 s on 16 vCPUs (Intel Xeon).", "melt, quench and vibrations of the glass with PET-MAD, 6 runs (99 atoms): 2,027 to 2,210 s each on 4 vCPUs (AMD EPYC).", "r²SCAN relaxation of the glass in the DFT code, 6 runs (99 atoms): 274 to 519 s each on 16 vCPUs (AMD EPYC, Intel Xeon).", "levels of the glass in the DFT code, once with HSE06 and twice with dielectric-dependent PBE0, 6 runs (99 atoms): 221 to 609 s each on 16 vCPUs (AMD EPYC, Intel Xeon).", "melt and quench of the insulator on the channel with PET-MAD, 10 runs (282 atoms): 1,311 to 2,755 s each on 16 vCPUs (AMD EPYC).", "r²SCAN relaxation of the stack in the DFT code, 10 runs (372 atoms): 383 to 1,367 s each on 16 vCPUs (AMD EPYC, Intel Xeon)."]}